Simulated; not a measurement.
{"formula": "Lu2Zr2O7", "space_group": "C2/m", "property": "effective masses", "method": {"name": "r²SCAN without spin–orbit coupling or phonons, as the bare bands' conductivity masses, averaged over each edge's carriers at 300 K", "program": "The DFT code and BoltzTraP2 26.3.1", "known_error": "We have no test on bands as narrow as its holes', whose masses depend strongly on the functional, and whose real carriers often hop as small polarons, while in our tests the electrons' masses of 12 semiconductors were 8% off HSE06's."}, "notes": ["A carrier's mass is the harmonic mean over directions.", "The distance to the next band is the least at one k-point, among the states within 0.1 eV of the edge.", "r²SCAN puts lutetium's filled 4f level too high, so it may form the valence top here or mix into it, where a real crystal's doesn't.", "Coordinates of k are in the reciprocal axes of the conventional cell.", "The remaining notes are on the crystal's structure and ground state.", "The gap in r²SCAN is typically 20 to 30% too narrow, by our tests."], "values": {"electron_mass_mₑ": 0.51, "electron_masses_by_direction_mₑ": {"at 7° from the normal to the ab plane": 0.47, "at 7° from a": 0.52, "along b": 0.56}, "electron_density_of_states_mass_mₑ": 0.51, "effective_density_of_conduction_states_at_300_K_per_cm3": 9e+18, "conduction_bottom_at": "Γ", "distance_to_the_next_conduction_band_eV": 0.61, "hole_mass_mₑ": 3.1, "hole_masses_by_direction_mₑ": {"at 34° from a": 1.9, "at 34° from the normal to the ab plane": 3.2, "along b": 6.8}, "hole_density_of_states_mass_mₑ": 3.4, "effective_density_of_valence_states_at_300_K_per_cm3": 1.6e+20, "valence_top_at": "zone-boundary point k = (0, 1, 0.5)", "distance_to_the_next_valence_band_eV": 0.19}, "structure": {"cell": {"a": 6.856, "b": 9.274, "c": 5.538, "beta": 100}, "sites": [["Lu", "4g", 0, 0.3102, 0], ["Zr", "4i", 0.2572, 0, 0.3993], ["O", "2c", 0, 0, 0.5], ["O", "4i", 0.4422, 0, 0.7356], ["O", "8j", 0.2323, 0.1775, 0.1991]], "relaxed_in": "r²SCAN", "starting_structure": "a calculated one from the Alexandria database"}, "ground_state": {"method": "r²SCAN", "program": "dft", "energy_above_hull_meV_per_atom": 133, "magnetic_order": "none"}, "notes_on_the_results": {"notes": ["The remaining notes are on the crystal's structure and ground state.", "Another structure of this formula, one built by analogy with a form of Gd₂Zr₂O₇, in space group Fd-3m, lies 26 meV per atom below the crystal."]}, "run_times": {"this_property": ["r²SCAN single point with band energies (11 atoms, 60 k-points, bands at 97 k-points): 16 s on 4 vCPUs (Intel Xeon).", "r²SCAN single point with band energies, 4 runs (11 atoms, 60 k-points): from 9 s (bands at 204 k-points) to 11 s (bands at 299 k-points) on 16 vCPUs (AMD EPYC), summing to 40 s.", "BoltzTraP2, band interpolation and Boltzmann transport (11 atoms, 6 bands, 560 irreducible k-points): 8 s on 4 vCPUs (Intel Xeon).", "Together these used 12 vCPU-minutes."]}}